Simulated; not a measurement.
{"formula": "YPdTeO6", "space_group": "P-31c", "property": "a calculation that gave no result", "of": {"calculation": "magnetocrystalline anisotropy", "settings": {"functional": "r2SCAN", "self-consistent": false}}, "method": {"name": "magnetocrystalline anisotropy, for the crystal as relaxed in r²SCAN", "program": "dft"}, "notes": ["The remaining notes are on the crystal's structure and ground state.", "r²SCAN can choose the wrong magnetic order, or give one to a crystal that really has none."], "caution": "The crystal's structure or ground state is in some doubt; see the notes after the results.", "structure": {"cell": {"a": 5.25, "c": 9.664}, "sites": [["Y", "2b", 0, 0, 0], ["Pd", "2c", "1/3", "2/3", 0.25], ["Te", "2d", "2/3", "1/3", 0.25], ["O", "12i", 0.024, 0.3674, 0.6377]], "relaxed_in": "r²SCAN", "starting_structure": "a calculated one from the Alexandria database"}, "ground_state": {"method": "r²SCAN", "program": "dft", "energy_above_hull_meV_per_atom": 16, "magnetic_order": "antiferromagnetic"}, "notes_on_the_results": {"notes": ["The anisotropy is not settled, since second variation couldn't be solved, and self-consistent runs alone aren't made for an order of so low a symmetry. The finest k-mesh has 75 points, with a smearing of 0.05 eV.", "The remaining notes are on the crystal's structure and ground state.", "A distortion to a lower symmetry strains the crystal by up to 1.9% and shifts atoms by up to 0.07 Å, which is averaged out in the structure that is given.", "Without a U, the gap in r²SCAN of a compound with moments on an open d shell can be several times too narrow."]}, "run_times": {"this_calculation": ["r²SCAN single point with force-theorem magnetic anisotropy, stopped by an error (18 atoms, 75 k-points, spin-polarised): 68 s on 16 vCPUs (AMD EPYC).", "r²SCAN single point (18 atoms, 75 k-points, spin-polarised): 28 s on 16 vCPUs (AMD EPYC).", "pymatgen, Ewald sums of magnetic dipoles: 1 s on 4 vCPUs (AMD EPYC).", "Together these used 26 vCPU-minutes."]}}